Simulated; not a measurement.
{"formula": "LaYNi2Al4", "space_group": "Amm2", "property": "electric field gradients and quadrupole couplings", "method": {"name": "r²SCAN", "program": "our DFT code", "known_error": "In our tests on 74 crystals, 83 quadrupole couplings of various elements lay typically 10% from the measured ones, and within 25% four times in five, though small ones can be far off."}, "notes": ["The gradients are for atoms at rest. Vzz is the tensor's principal value of largest size. A coupling is the size of eQVzz/h, for the isotope's tabulated quadrupole moment Q (Stone, IAEA, INDC(NDS)-0833, 2021). A site's number counts its element's sites in the structure's order."], "caution": "Some of these results are doubtful; see the notes after them.", "values": {"sites": {"La": {"Vzz_1e21_V_per_m2": -12.9, "asymmetry": 0.97, "isotope": "139La", "quadrupole_coupling_size_MHz": 64.2, "highest_NQR_line_MHz": 12.4}, "Y": {"Vzz_1e21_V_per_m2": -8.75, "asymmetry": 0.81}, "Ni1": {"Vzz_1e21_V_per_m2": 2.31, "asymmetry": 0.92, "isotope": "61Ni", "quadrupole_coupling_size_MHz": 9.05, "highest_NQR_line_MHz": 5.12}, "Ni2": {"Vzz_1e21_V_per_m2": 2.54, "asymmetry": 0.4, "isotope": "61Ni", "quadrupole_coupling_size_MHz": 9.96, "highest_NQR_line_MHz": 5.12}, "Al1": {"Vzz_1e21_V_per_m2": 1.82, "asymmetry": 0.2, "Vzz_axis": "at 66° to its shortest bond (to Ni)", "isotope": "27Al", "quadrupole_coupling_size_MHz": 6.47, "highest_NQR_line_MHz": 1.93}, "Al2": {"Vzz_1e21_V_per_m2": 2.56, "asymmetry": 0.1, "Vzz_axis": "along c", "isotope": "27Al", "quadrupole_coupling_size_MHz": 9.06, "highest_NQR_line_MHz": 2.71}}}, "structure": {"cell": {"a": 6.936, "b": 4.044, "c": 10.761}, "sites": [["La", "2a", 0, 0, 0], ["Y", "2b", 0.5, 0, 0.1088], ["Ni", "2a", 0, 0, 0.2745], ["Ni", "2b", 0.5, 0, 0.8372], ["Al", "4c", 0.197, 0, 0.7233], ["Al", "4c", 0.3115, 0, 0.3824]], "relaxed_in": "r²SCAN", "starting_structure": "a calculated one from the Open Quantum Materials Database"}, "ground_state": {"method": "r²SCAN", "program": "our DFT code", "energy_above_hull_meV_per_atom": 24, "magnetic_order": "none"}, "notes_on_the_results": {"notes": ["By Löwdin's projections, Al1's p orbital along the axis of Vzz holds 0.76 electrons, and the two across it 0.82 each on average; Al2's p orbital along the axis of Vzz holds 0.76 electrons, and the two across it 0.82 each on average. These counts move charge from anions to cations, so they compare only between sites with like neighbours, and to about 0.03 electron. In our tests an imbalance of under 0.2 electron followed the gradient poorly.", "The gradient at Ni1 and Ni2 is less sure than the known error says. In our repeats of gradients over 0.3 × 10²¹ V/m² that passed our other checks, our DFT code's and VASP's sizes differed by over a quarter at 17 of 48 sites of Ni and 12 of 44 of Ir, against 4% of all others.", "At La, Y, Ni1 and Ni2, a coarser mesh of k-points may change the gradient by up to a quarter, or by 0.04 × 10²¹ V/m² where it is small.", "Where the asymmetry is near 1, Vzz's sign and axis say little."]}, "run_times": {"this_property": ["Our DFT code, r²SCAN single point with electric field gradients, 2 runs (8 atoms): 18 s (1,344 k-points) and 31 s (2,700 k-points) on 16 vCPUs (AMD EPYC).", "Our DFT code, r²SCAN single point (8 atoms, 576 k-points): 39 s on 4 vCPUs (AMD EPYC).", "Together these used 16 vCPU-minutes."]}}